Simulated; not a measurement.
{"formula": "Ba4TiIrO8", "space_group": "Cmmm", "property": "relaxed structure and formation energy", "method": {"name": "r²SCAN", "program": "Our DFT code, and our DFT code for spin–orbit coupling, in r²SCAN's locally collinear form", "known_error": "On oxides and halides in our tests, it missed measured formation enthalpies by 0.07 eV per atom and volumes by 1% on average. Its competing phases and elements may have used any of our builds. Put on one zero, their energies agreed within 0.13 meV per atom in nine of ten, but about one magnetic run in fifty ended in another state."}, "notes": ["A learned potential took the relaxation's first steps, and DFT finished it. No distortion of lower symmetry was looked for, except any that an order of spins or orbitals brings, so the crystal may be unstable against one.", "The values with spin–orbit coupling rest on a further run, with no atom moved and the spins started along c. All the others leave it out. In our tests on six compounds, our DFT code and VASP differed by 0.01 eV per atom on average in the coupling's effect on the formation energy.", "The hull is built from a list of measured and predicted phases of these elements, in the same method. Most of those were relaxed by a learned potential and then loosely by DFT, which in a few left the potential's cell as it was.", "In our tests the cohesive energies of 22 transition metals missed by 0.4 eV per atom on average, and a compound carries its elements' errors in proportion.", "A label such as Ba1 counts that element's sites, in the structure's order.", "Our list of phases has no other structure of this formula, so none was compared.", "Its gap is called direct or indirect in the zone of the magnetic cell, which is twice as large as the crystal's primitive cell and folds its bands.", "Its two gaps alone don't show whether spin–orbit coupling has inverted the bands.", "The magnetic orders were compared without spin–orbit coupling, which is strong on Ir, and can change which is lowest.", "r²SCAN can choose the wrong magnetic order, or give one to a crystal that really has none."], "caution": "Some of these results are doubtful; see the notes after them.", "values": {"formation_energy_eV_per_atom": -2.719, "energy_above_hull_meV_per_atom": 0, "cohesive_energy_eV_per_atom": 5.77, "band_gap_eV": 0.21, "gap_is_direct": true, "least_direct_gap_eV": 0.21, "density_g_per_cm3": 7.08, "volume_Å3_per_atom": 15.36, "magnetic_order": "antiferromagnetic", "kind_of_order_is_decided_in_this_method": true, "net_moment_μB_per_formula_unit": 0.0, "formation_energy_with_spin_orbit_eV_per_atom": -2.736, "band_gap_with_spin_orbit_eV": 0.37, "dimensions_of_bonding": 3, "is_polar": false, "nearest_neighbours_Å": {"Ti–O": 1.98, "Ir–O": 2.02, "Ba–O": 2.71}, "neighbours": {"Ba1 and Ba2": "9 O at 2.71 to 2.86 Å", "Ti": "6 O (2 at 1.98 and 4 at 1.99 Å) [TiO₆ octahedron]", "Ir": "6 O (2 at 2.02 and 4 at 2.03 Å) [IrO₆ octahedron]", "O1": "1 Ti at 1.98 Å and 5 Ba (1 at 2.76, 2 at 2.83 and 2 at 2.86 Å)", "O2": "1 Ir at 2.02 Å and 5 Ba (1 at 2.71, 2 at 2.83 and 2 at 2.86 Å)", "O3": "1 Ti at 1.99 Å, 1 Ir at 2.03 Å (Ti–O–Ir 179°) and 4 Ba (2 at 2.77 and 2 at 2.78 Å)"}, "shortest_distances_of_other_pairs_Å": {"Ba–Ir": 3.41, "Ba–Ti": 3.42, "Ba–Ba": 3.81}, "lowest_mixture_of_other_formulas": [{"formula": "Ba2TiO4", "space_group": "P2_1/c", "share_of_atoms": 0.417, "formation_energy_eV_per_atom": -3.286, "structure_is_from": "the Materials Project"}, {"formula": "Ba5Ir2O9", "space_group": "P321", "share_of_atoms": 0.381, "formation_energy_eV_per_atom": -2.23, "structure_is_by_analogy": true}, {"formula": "Ba4TiIr2O10", "space_group": "Cmc2_1", "share_of_atoms": 0.202, "formation_energy_eV_per_atom": -2.459, "structure_is_by_analogy": true}], "energy_above_that_mixture_meV_per_atom": -3}, "structure": {"cell": {"a": 5.714, "b": 13.293, "c": 5.664}, "sites": [["Ba", "4i", 0, 0.3566, 0], ["Ba", "4j", 0, 0.1442, 0.5], ["Ti", "2a", 0, 0, 0], ["Ir", "2c", 0.5, 0, 0.5], ["O", "4i", 0, 0.1489, 0], ["O", "4j", 0, 0.3478, 0.5], ["O", "8o", 0.2451, 0, 0.2493]], "relaxed_in": "r²SCAN", "before_relaxation": {"source": "a calculated one, made by putting other elements into a structure from the Materials Project or the Crystallography Open Database and relaxing it with the learned potential PET-OMat", "space_group": "Cmmm", "cell": {"a": 5.728, "b": 13.508, "c": 5.73}, "sites": [["Ba", "4i", 0, 0.3557, 0], ["Ba", "4j", 0, 0.1439, 0.5], ["Ti", "2a", 0, 0, 0], ["Ir", "2c", 0.5, 0, 0.5], ["O", "4i", 0, 0.1487, 0], ["O", "4j", 0, 0.3472, 0.5], ["O", "8o", 0.2477, 0, 0.2478]]}}, "notes_on_the_results": {"notes": ["Through its 9 O, Ba1 shares faces with 5 Ba, 2 Ti and 2 Ir, edges with 4 Ba, and corners with 8 Ba and 1 Ti. Through its 9 O, Ba2 shares faces with 5 Ba, 2 Ti and 2 Ir, edges with 4 Ba, and corners with 8 Ba and 1 Ir. Through its 6 O, Ti shares faces with 8 Ba, and corners with 2 Ba and 4 Ir. Through its 6 O, Ir shares faces with 8 Ba, and corners with 2 Ba and 4 Ti.", "The formation energy is relative to bcc Ba, ω-Ti (lower in r²SCAN than its usual form), fcc Ir and O₂ molecules.", "Without a U, the gap in r²SCAN of a compound with moments on an open d shell can be several times too narrow.", "Spin–orbit coupling takes its largest spin moment from 0.45 to 0.06 μB.", "The two runs' gaps are 0.37 eV with the coupling and 0.22 eV without it. The gap with the coupling is given as it stands, so its difference from the ground state's own gap includes the change of PAW data.", "With spin–orbit coupling, Ir's spin density can point many ways within each atom, and r²SCAN has no unique form for that. The run with it takes the locally collinear form, which follows the spin's direction at each point. The gap and Ir's spin can depend strongly on that choice, and on the code. The projected form, which is our DFT code's default and takes only the spin along one axis, tends to give narrower gaps, and the multicollinear form wider ones. None is known to be the most accurate. We haven't tested this form's energies or densities of states against another code."]}, "run_times": {"relaxation_and_ground_state": ["The learned potential PET-MAD, first guess at the structure, which DFT may not use (14 atoms): 13 s on 4 vCPUs (AMD EPYC).", "Our DFT code, r²SCAN single point, 5 runs (14 atoms): from 16 s (48 k-points, spin-polarised) to 28 s (160 k-points, spin-polarised, light settings) on 4 vCPUs (AMD EPYC), summing to 1.7 min.", "Our DFT code, r²SCAN single point, 10 runs (spin-polarised): from 9 s (14 atoms, 192 k-points, light settings) to 71 s (28 atoms, 200 k-points) on 16 vCPUs (AMD EPYC), summing to 3.8 min.", "Our DFT code, r²SCAN relaxation (14 atoms, 200 k-points, spin-polarised, 6 steps): 23 s on 16 vCPUs (AMD EPYC).", "Our DFT code, r²SCAN single point with band energies, 3 runs (28 atoms, 200 k-points, spin-polarised): from 46 s (bands at 10 k-points) to 86 s (bands at 106 k-points) on 16 vCPUs (AMD EPYC), summing to 3.4 min.", "Our DFT code, r²SCAN single point with band energies (28 atoms, 36 k-points, bands at 11 k-points, spin-polarised): 58 s on 16 vCPUs (Intel Xeon).", "Our DFT code, r²SCAN+SOC single point with band energies (28 atoms, 36 k-points, bands at 11 k-points, with a search for the band edges over many further k-points): 3.6 min on 16 vCPUs (Intel Xeon).", "Together these used 3.3 vCPU-hours."]}}